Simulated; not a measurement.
{"formula": "Cu2MgSnS4", "space_group": "I-42m", "property": "shifts of the vibrations at Γ with pressure", "method": {"name": "harmonic modes at Γ, from force constants by perturbation theory in r²SCAN, in cells with 2% less and more volume, with the shape and atoms relaxed", "program": "The DFT code, with our own scripts for the modes and their slopes", "known_error": "In our tests on 14 insulators without moments, half of 62 measured slopes, all under 10 cm⁻¹ per GPa, were met within 0.4, and nine in ten within 1.1."}, "notes": ["A Grüneisen parameter is −d ln ν/d ln V, and a slope is that times the frequency over the bulk modulus, both at zero pressure and 0 K.", "In our tests, two codes' Grüneisen parameters differed by up to 0.15 for lines above 170 cm⁻¹, and mostly by up to 0.4 for those from 90 to 150, and none under 90 was compared. For a line near 90 cm⁻¹ that pressure softens fast, they were −5.9 and −4.4.", "Polar modes are taken at their transverse frequencies.", "The values leave out spin–orbit coupling.", "The remaining notes are on the crystal's structure and ground state.", "r²SCAN puts Cu's and Ag's filled d levels too high, so such a compound's gap is typically 0.6 to 1.1 eV too narrow, and can close."], "structure": {"cell": {"a": 5.523, "c": 10.813}, "sites": [["Cu", "4d", 0, 0.5, 0.25], ["Mg", "2a", 0, 0, 0], ["Sn", "2b", 0, 0, 0.5], ["S", "8i", 0.2484, 0.2484, 0.3641]], "relaxed_in": "r²SCAN", "starting_structure": "a calculated one, made by putting other elements into a structure from the Materials Project or the Crystallography Open Database and relaxing it with the learned potential PET-OMat"}, "values": {"highest_mode_slope_cm-1_per_GPa": 9.1, "highest_mode_gruneisen_parameter": 1.76, "least_gruneisen_parameter_of_modes_from_50_cm-1": -1.2, "modes": [{"frequency_cm-1": 76, "symmetry": "E", "allowed_in": "Raman and infrared", "gruneisen_parameter": -1.2, "slope_cm-1_per_GPa": -1.2, "kinetic_energy_and_motion": "Cu 46%, Sn 29%, S 18%"}, {"frequency_cm-1": 76, "symmetry": "B1", "allowed_in": "Raman", "gruneisen_parameter": 0.4, "slope_cm-1_per_GPa": 0.4, "kinetic_energy_and_motion": "Cu 92%"}, {"frequency_cm-1": 103, "symmetry": "E", "allowed_in": "Raman and infrared", "gruneisen_parameter": 0.9, "slope_cm-1_per_GPa": 1.3, "kinetic_energy_and_motion": "Cu 76%"}, {"frequency_cm-1": 113, "symmetry": "B2", "allowed_in": "Raman and infrared", "gruneisen_parameter": -0.2, "slope_cm-1_per_GPa": -0.3, "kinetic_energy_and_motion": "Sn 46%, S 22%, Mg 21%"}, {"frequency_cm-1": 150, "symmetry": "B2", "allowed_in": "Raman and infrared", "gruneisen_parameter": 2.2, "slope_cm-1_per_GPa": 4.6, "kinetic_energy_and_motion": "Cu 57%, S 25%, Mg 16%; stretches Cu–S"}, {"frequency_cm-1": 185, "symmetry": "E", "allowed_in": "Raman and infrared", "gruneisen_parameter": 1.3, "slope_cm-1_per_GPa": 3.4, "kinetic_energy_and_motion": "S 33%, Mg 24%, Cu 24%"}, {"frequency_cm-1": 235, "symmetry": "E", "allowed_in": "Raman and infrared", "gruneisen_parameter": 2.64, "slope_cm-1_per_GPa": 8.7, "kinetic_energy_and_motion": "S 75%, Cu 22%; stretches Cu–S"}, {"frequency_cm-1": 272, "symmetry": "A2", "allowed_in": "neither Raman nor infrared", "gruneisen_parameter": 1.85, "slope_cm-1_per_GPa": 7.0, "kinetic_energy_and_motion": "S 100%; stretches Cu–S"}, {"frequency_cm-1": 283, "symmetry": "B1", "allowed_in": "Raman", "gruneisen_parameter": 1.9, "slope_cm-1_per_GPa": 7.5, "kinetic_energy_and_motion": "S 92%; stretches Cu–S"}, {"frequency_cm-1": 284, "symmetry": "A1", "allowed_in": "Raman", "gruneisen_parameter": 1.31, "slope_cm-1_per_GPa": 5.2, "kinetic_energy_and_motion": "S 100%"}, {"frequency_cm-1": 315, "symmetry": "A1", "allowed_in": "Raman", "gruneisen_parameter": 1.35, "slope_cm-1_per_GPa": 5.9, "kinetic_energy_and_motion": "S 100%; stretches Sn–S"}, {"frequency_cm-1": 326, "symmetry": "E", "allowed_in": "Raman and infrared", "gruneisen_parameter": 1.82, "slope_cm-1_per_GPa": 8.3, "kinetic_energy_and_motion": "S 55%, Mg 39%"}, {"frequency_cm-1": 329, "symmetry": "B2", "allowed_in": "Raman and infrared", "gruneisen_parameter": 1.18, "slope_cm-1_per_GPa": 5.5, "kinetic_energy_and_motion": "S 61%, Sn 22%, Mg 17%; stretches Sn–S"}, {"frequency_cm-1": 337, "symmetry": "E", "allowed_in": "Raman and infrared", "gruneisen_parameter": 1.47, "slope_cm-1_per_GPa": 6.9, "kinetic_energy_and_motion": "S 73%, Mg 16%; stretches Sn–S"}, {"frequency_cm-1": 367, "symmetry": "B2", "allowed_in": "Raman and infrared", "gruneisen_parameter": 1.76, "slope_cm-1_per_GPa": 9.1, "kinetic_energy_and_motion": "S 59%, Mg 40%"}], "bulk_modulus_GPa": 71, "percent_change_of_axes_for_1_percent_of_volume": {"a": 0.32, "c": 0.36}}, "ground_state": {"method": "r²SCAN", "program": "dft", "energy_above_hull_meV_per_atom": 19, "magnetic_order": "none"}, "notes_on_the_results": {"notes": ["A separate calculation of its harmonic spectrum, by frozen waves, found no imaginary mode at its own wavevectors."]}, "run_times": {"this_property": ["r²SCAN relaxation in a fixed cell, 5 runs (8 atoms, 245 k-points): from 13 s (1 step) to 25 s (3 steps) on 4 vCPUs (AMD EPYC), summing to 95 s.", "r²SCAN DFPT Γ-point phonons with their ground state, 3 runs (8 atoms, 245 k-points): 23 to 33 s each on 16 vCPUs (AMD EPYC), summing to 82 s.", "Together these used 28 vCPU-minutes."]}}